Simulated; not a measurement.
{"formula": "BaPtCuSb2", "space_group": "P4/nmm", "property": "Bader charges", "method": {"name": "r²SCAN, with Bader's analysis of the density", "program": "our DFT code", "known_error": "In our tests on over 100 crystals, our DFT code's and VASP's mean charges of an element differed by 0.01 e in the median, and by about 0.3 e at most, in perchlorates, where our DFT code's match a calculation with all the electrons."}, "notes": ["Sites are numbered by element in the order of the structure's list, and are given only where an element's atoms differ by 0.05 e or more.", "A Bader charge is not an oxidation state: in a salt it's usually smaller, and in an alloy it also counts how the atoms share the space.", "Our own script averages the atoms' charges, and gives any maximum of the density on a bond between two like atoms of a non-metal or metalloid to those atoms.", "Electrons between the atoms, as in an electride, count as an atom's unless the density has a maximum there.", "The values leave out spin–orbit coupling."], "structure": {"origin_choice": 2, "cell": {"a": 4.738, "c": 10.737}, "sites": [["Ba", "2c", 0.25, 0.25, 0.2422], ["Pt", "2c", 0.25, 0.25, 0.6203], ["Cu", "2a", 0.75, 0.25, 0], ["Sb", "2b", 0.75, 0.25, 0.5], ["Sb", "2c", 0.25, 0.25, 0.8743]], "relaxed_in": "r²SCAN", "starting_structure": "a calculated one from the Open Quantum Materials Database"}, "values": {"mean_charges_e": {"Ba": 1.3, "Pt": -1.1, "Cu": -0.06, "Sb": -0.07}, "charges_of_unlike_sites_e": {"Sb1": 0.36, "Sb2": -0.51}, "mean_basin_volumes_Å3": {"Ba": 25.7, "Pt": 25.6, "Cu": 17.1, "Sb": 26.0}}, "ground_state": {"method": "r²SCAN", "program": "our DFT code", "energy_above_hull_meV_per_atom": 4, "magnetic_order": "none"}, "run_times": {"this_property": ["Our DFT code, r²SCAN single point with Bader charges (10 atoms, 384 k-points): 36 s on 4 vCPUs (AMD EPYC)."]}}